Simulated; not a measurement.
{"step": "(CH3)2NNH2* → N(CH3)2* + NH2*", "covered_by": "(EtCp)*, 4 in the cell, or 2.3 a nm²", "abbreviations": {"EtCp": "ethylcyclopentadienyl, C7H9"}, "face": "Mo(110)", "about": "Part of a network of reactions for the thermal atomic layer deposition of Mo on itself. The slab was cut from the crystal at rev-vdW-DF2's lattice (a = 3.149 Å), and is 6.7 Å thick, with its lowest 50% of atoms held. In rev-vdW-DF2's tests of this slab with Cl, CO and an adatom, a finer k-mesh than the energies' moved an energy of adsorption by up to 0.03 eV (1.5%), a wider cell (where the site was the same) by 0.02 eV (0.8%), and more held layers by 0.02 eV (0.9%), where the percentages are of those energies' mean size. ", "method": "Plane-wave PAW DFT in our DFT code. rev-vdW-DF2 made the structures and vibrations, from starts that learned potentials proposed, and r²SCAN+rVV10, optB88-vdW and RPBE are single points on those structures. optB88-vdW is close kin to rev-vdW-DF2, so their agreement shows little. RPBE has no dispersion, so it binds large fragments too weakly, to the slab and to each other. A star marks what is adsorbed. Energies are electronic, with no zero-point energy unless they say so. PET-MAD ran with D3 dispersion. The slab is Mo100, with its lowest 50 atoms held, in a cell of 1.75 nm² by 25 Å, with a dipole correction. Its k-mesh is 2×2 shifted for structures and 3×3 for energies, which are extrapolated from a Gaussian smearing of 0.2 eV. Each energy had a search for lower electronic states. rev-vdW-DF2's also tested for a magnet, and the other methods have spin only where it found one. In a bond or a structure the slab's atoms are marked (s) and the layer's (l), and z is from the slab's highest atom under the layer alone. Atoms count as bonded within 1.22 times the sum of their covalent radii plus 0.1 Å, and hollows of different stacking aren't told apart. Wavenumbers are with the slab held still, so by the reduced mass the stretch of a bond to one of its atoms is too low, by up to about half where that atom is much the lighter. The layer is held still too, so the stretch of a heavy atom's bond to one of its light atoms can be several times too low. The layer's copies are spectators, and whatever the equation names is added to them. Every structure has that same count, which stay whole on the slab but are arranged anew, and its energy is taken against the layer alone, as its own search arranged it, which needn't be the lowest way. What is added can squeeze the spectators into the rest of a small cell, which can cost more than on a wide face at this coverage. Only a metal atom that is added, bare or in a complex, may bond to spectators, and not if one of its ligands is their like. Any other bond to one counts as another species, and so as another step. Whether such a layer would form, or last at a process's temperature, isn't tested here. Each reactant and product is at its lowest found, in a cell of its own with the whole layer.", "the_layer_alone_in_rev-vdW-DF2": {"copies_by_their_bonds": {"C to 1 Mo; C to 2 Mo (×4)": 3, "C to 1 Mo (×2); C to 2 Mo; C to 3 Mo (×2)": 1}}, "search": "The learned potential PET-MAD began 18 scans and 40 guesses with the bonds half made, tried tops in 112 further arrangements of the spectators, and refined the lowest. DFT tried 3 of its lowest paths, and a lower one may exist. Moves between sites, of the spectators too, are taken to be faster than the step.", "known_errors": ["Against 15 barriers of small molecules on Ru, Rh, Ir and NiAl, derived from measurements (three are those of functionals that match molecular beams, one of them RPBE), the mean absolute error was 0.41 eV (46% of the mean size) in rev-vdW-DF2, 0.50 (55%) in r²SCAN+rVV10, 0.35 (39%) in optB88-vdW and 0.16 (18%) in RPBE. On average rev-vdW-DF2 put the 7 from the gas 0.56 eV (77%) too low, the 5 splittings on the surface 0.29 eV (31%) too low and the 3 recombinations 0.28 eV (22%) too high. In rev-vdW-DF2, 29 differences between them of over 0.2 eV (0.87 on average) were 58% off, and 86% had the right sign. So rev-vdW-DF2 missed our pass mark (0.2 eV and 25%, with differences under 50% off and 85% right in sign). RPBE met it. Trends between faces are barely tested. No measured case had a halogen, a precursor or a large ligand, or was on Mo or a silicide.", "That check is of clean faces. Among spectators only two values were checked, water's binding among O on Ru and CO's barrier to burning among O on Rh (with 0.44 of a layer, against the measured 0.5), and the mean absolute error was 0.18 eV (20% of the mean size) in rev-vdW-DF2, 0.33 (37%) in r²SCAN+rVV10, 0.18 (21%) in optB88-vdW and 0.27 (30%) in RPBE. These are too few for a pass.", "A lower arrangement may exist. A fragment that is no step's reactant has seldom had such a start.", "Of 161 random states and tops on covered faces, a search twice as long from another seed found one lower by over 0.1 eV for 29 (18%), by 1.12 eV at most, and only a higher one for 25. It found one for 1 of the 2 that had none.", "In 14 random cases with no spin in the narrower cells, VASP's r²SCAN+rVV10 gave the saddles' heights over their two ends within 0.008 eV of this program's on average (1.0% of their mean size), and 0.04 eV at worst."], "outcome": "The top is a saddle that was converged on DFT's forces, with a negative curvature along its mode. DFT relaxations from its two sides gave the structures before and after it. Those could stop at 0.05 eV/Å, so either may be a shelf and no true minimum.", "top_above_the_reactants_eV": {"covered": {"rev-vdW-DF2": 0.39, "r²SCAN+rVV10": 0.47, "optB88-vdW": 0.39, "RPBE": 0.74, "range": "0.35 eV, 70% of their mean size (0.08 eV without RPBE)"}, "clean": {"rev-vdW-DF2": 0.34, "r²SCAN+rVV10": 0.45, "optB88-vdW": 0.29, "RPBE": 0.32}}, "top_above_the_free_molecule_eV": {"covered": {"rev-vdW-DF2": -0.48, "r²SCAN+rVV10": -0.54, "optB88-vdW": -0.61, "RPBE": 1.26, "range": "1.87 eV, 259% of their mean size (0.13 eV without RPBE)", "signs": "differ, but only by RPBE's"}, "clean": {"rev-vdW-DF2": -1.44, "r²SCAN+rVV10": -1.52, "optB88-vdW": -1.51, "RPBE": -0.29}}, "rise_of_the_top_from_the_clean_face_eV": {"rev-vdW-DF2": 0.96, "r²SCAN+rVV10": 0.98, "optB88-vdW": 0.9, "RPBE": 1.55, "range": "0.65 eV, 59% of their mean size (0.08 eV without RPBE)", "signs": "agree"}, "rates": {"about": "By transition-state theory, at kT/h over the highest in free energy of the top and the two sides, with no tunnelling, diffusion or count of equivalent paths. Where two fragments meet, a constant is per site, and is to be multiplied by both coverages. The adsorbate's atoms vibrate harmonically on a rigid slab, with imaginary modes and those under 50 cm⁻¹ raised to that, which understates the entropy of what is loosely bound. They leave out the layer's own vibrations and the entropy of its arrangements. The products apart have no energy here, so no rise to them is counted.", "°C": [200, 300, 400], "forward": {"rev-vdW-DF2_zero_point_change_to_the_top_eV": -0.07, "rev-vdW-DF2_prefactor_over_the_top_at_300_°C_per_s": "1.8e+12", "log10_rate_constant_per_s": {"rev-vdW-DF2": [8.8, 9.4, 9.9], "r²SCAN+rVV10": [8.0, 8.8, 9.3], "optB88-vdW": [8.8, 9.4, 9.9], "RPBE": [5.1, 6.4, 7.3], "range": [3.7, 3.0, 2.6], "range_without_RPBE": [0.8, 0.6, 0.6]}}, "from_the_gas": {"about": "Of an ideal gas that is trapped at every collision, and then either leaves or takes this step, on 15 sites a nm². It assumes a free way to where the path begins, which may be a ready hole in the layer, so the real chance may be orders of magnitude lower.", "collisions_per_site_and_s_at_10_Pa": [10000.0, 9500.0, 8700.0], "log10_chance_per_collision_if_the_way_in_is_free": {"rev-vdW-DF2": [-0.6, -1.2, -1.7], "r²SCAN+rVV10": [-0.2, -0.7, -1.3], "optB88-vdW": [0.0, -0.3, -0.8], "RPBE": [-18.9, -16.5, -14.7], "range": [18.9, 16.2, 13.9], "range_without_RPBE": [0.6, 0.9, 0.9]}}}, "in_rev-vdW-DF2": {"apart": {"(CH3)2NNH2*": "N to 1 Mo", "NH2*": "N to 2 Mo"}, "along_the_path": {"before": {"eV_against_the_top_on_the_structures_mesh": -0.38, "parting_N5–N10_Å": 1.46, "bonded": "N to 1 Mo"}, "top": {"eV_against_the_top_on_the_structures_mesh": 0.0, "parting_N5–N10_Å": 1.82, "bonded": "N to 1 Mo (×2)"}, "after": {"eV_against_the_top_on_the_structures_mesh": -2.59, "parting_N5–N10_Å": 2.95, "bonded": "N to 2 Mo (×2)"}}, "at_the_top": {"bonds_to_the_slab_Å": {"N5–Mo(s)": [2.41], "N10–Mo(s)": [2.1]}, "own_bonds_Å": {"C1–N5": 1.46, "N5–C6": 1.46, "N5–N10": 1.82}, "bader_charge_e": -0.26, "bader_charges_e": {"C1": 0.3, "N5": -0.78, "C6": 0.29, "N10": -0.84}, "work_function_eV": {"the_layer_alone": 3.34, "with_it": 3.17}, "wavenumbers_cm-1": "514i 115 148 159 189 207 307 330 353 396 455 492 519 834 864 939 991 1057 1104 1136 1171 1357 1375 1412 1420 1430 1440 1459 2772 2866 2871 2943 2976 3076 3306 3401", "to_the_nearest_spectators_Å": ["H11–H(l) 1.83", "H12–H(l) 1.90", "H9–H(l) 1.92"], "structure_Å": "C1 0.00 0.00 3.31; H2 -0.93 -0.36 2.84; H3 0.27 -0.65 4.17; H4 -0.18 1.01 3.71; N5 1.07 0.04 2.32; C6 2.34 0.38 2.96; H7 2.49 -0.22 3.89; H8 3.18 0.17 2.26; H9 2.36 1.44 3.24; N10 1.39 -1.72 1.95; H11 2.20 -1.89 2.56; H12 0.58 -2.15 2.41; Mo(s) 0.64 0.70 0.04; Mo(s) 1.60 -1.88 -0.12; H(l) 3.93 -2.49 2.50; H(l) -1.27 -2.54 2.18; H(l) 0.89 2.58 2.82"}}, "notes": ["Some of the clean face's values are from a cell of another width.", "In RPBE the reactant lies above the free molecule at this structure, so barriers and rates from that state mean little there."], "doubts": ["The barrier to getting through the layer from the gas has no estimate here, and may be what limits this step."], "run_times": ["a search for a fragment's layers with the learned potential PET-MAD (244 atoms): 8,285 s on 16 vCPUs (AMD EPYC).", "anneals by molecular dynamics, and relaxations with a learned potential, and not DFT (164 atoms): 132 s on one shared H100.", "relaxations with a learned potential, and not DFT (164 atoms): 2 s on one shared H100.", "rev-vdW-DF2 relaxation of a slab in our DFT code, 4 runs (164 atoms): 325 to 925 s each on 16 vCPUs (AMD EPYC).", "a run of our DFT code that needed more memory, 2 runs (164 to 176 atoms): 304 to 347 s each on 16 vCPUs (AMD EPYC).", "rev-vdW-DF2 single point on a slab in our DFT code, with a search for lower electronic states, 2 runs (164 to 176 atoms): 271 to 299 s each on 32 vCPUs (AMD EPYC).", "a search for a fragment's poses with the learned potential PET-MAD (112 atoms): 461 s on 16 vCPUs (AMD EPYC).", "a search for a step's saddles with the learned potential PET-MAD, 2 runs (112 to 176 atoms): 1,146 to 4,552 s each on 16 vCPUs (AMD EPYC).", "a search for a fragment's poses among spectators with the learned potential PET-MAD (176 atoms): 769 s on 16 vCPUs (AMD EPYC).", "rev-vdW-DF2 search for a saddle and its ends in our DFT code, with the learned potential PET-MAD choosing the steps (176 atoms): 9,414 s on 16 vCPUs (Intel Xeon).", "rev-vdW-DF2 single point on a slab in our DFT code, with a search for lower electronic states, 2 runs (164 atoms): 218 to 1,869 s each on 16 vCPUs (Intel Xeon).", "r²SCAN+rVV10 single point on a slab in our DFT code, with a search for lower electronic states, 2 runs (164 to 176 atoms): 341 to 633 s each on 16 vCPUs (AMD EPYC, Intel Xeon).", "optB88-vdW single point on a slab in our DFT code, with a search for lower electronic states, 2 runs (164 to 176 atoms): 138 to 175 s each on 16 vCPUs (AMD EPYC, Intel Xeon).", "RPBE single point on a slab in our DFT code, with a search for lower electronic states, 2 runs (164 to 176 atoms): 112 to 348 s each on 16 vCPUs (AMD EPYC, Intel Xeon).", "rev-vdW-DF2 force constants of an adsorbate by finite differences in our DFT code, 2 runs (176 atoms): 1,745 to 2,923 s each on 16 vCPUs (AMD EPYC, Intel Xeon)."]}